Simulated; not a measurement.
{"formula": "NaLiHfO3", "space_group": "C2/c", "property": "spin–orbit splittings at the band edges", "method": {"name": "r²SCAN with spin–orbit coupling", "program": "dft", "known_error": "In our tests on 11 semiconductors with no atom heavier than tellurium, r²SCAN's split-off energies were typically 5% under the measured ones (in Carrier and Wei, arXiv:cond-mat/0403409), while its gaps are usually too narrow, and its spin splittings have had only one test against measurement (Sakano et al., arXiv:1205.3005)."}, "notes": ["The bands, and so the gap, were made self-consistent with spin–orbit coupling, with no atom moved.", "The crystal has an inversion, which with time reversal keeps every level twofold, so no band's spins are split.", "Coordinates of k are in the reciprocal axes of the conventional cell.", "The remaining notes are on the crystal's structure and ground state.", "The gap in r²SCAN is typically 20 to 30% too narrow, by our tests."], "caution": "Some of these results are doubtful; see the notes after them.", "structure": {"cell": {"a": 5.786, "b": 9.263, "c": 5.565, "beta": 116.14}, "sites": [["Na", "4e", 0, 0.2416, 0.25], ["Li", "4e", 0, 0.9244, 0.25], ["Hf", "4e", 0, 0.5892, 0.25], ["O", "4c", 0.25, 0.25, 0], ["O", "8f", 0.2182, 0.4368, 0.5348]], "relaxed_in": "r²SCAN", "starting_structure": "a calculated one, made by putting other elements into a structure from the Materials Project or the Crystallography Open Database and relaxing it with the learned potential PET-OMat"}, "values": {"r²SCAN_gap_without_the_coupling_eV": 5.06, "r²SCAN_gap_with_the_coupling_eV": 5.03, "valence_top_at": "Γ", "conduction_bottom_at": "zone-boundary point k = (0, 1, 0)", "valence_spin_splitting_meV": 0, "valence_spin_splitting_coefficient_α_eV_Å": 0, "conduction_spin_splitting_meV": 0, "conduction_spin_splitting_coefficient_α_eV_Å": 0}, "ground_state": {"method": "r²SCAN", "program": "dft", "energy_above_hull_meV_per_atom": 22, "magnetic_order": "none"}, "notes_on_the_results": {"notes": ["Without the coupling, the valence edge at Γ has three levels within 200 meV. With it, the second pair of levels there lies 156 meV lower than the first, and the third 245 meV lower. The closest fit to one threefold level has a split-off energy of 109 meV. That doesn't count as a value, since without the coupling another level lies only 34 meV beyond them, and may be among those pairs.", "Without the coupling, the conduction edge isn't a threefold level that lies clear of the other bands, so it gets no split-off energy."]}, "run_times": {"this_property": ["r²SCAN+SOC single point with band energies (12 atoms, 64 k-points, with a search for the band edges over many further k-points): 13 s on 16 vCPUs (Intel Xeon)."]}}